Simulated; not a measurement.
{"formula": "MgF2", "space_group": "Pbcn", "property": "point defect", "of": {"defect": "interstitial H"}, "method": {"name": "HSE06 supercell at one k-point, with the atoms held where r²SCAN left them after a search in PBEsol, and corrected for its size", "program": "VASP 6.6.1, with our DFT code for the band gap and the permittivities, and pydefect 0.10.1 for the correction", "known_error": "Hydrogen's levels were 0.09 eV from measured ones on average in eight semiconductors, though in wide gaps it came out deep where a shallow state is also seen."}, "notes": ["Charges from +1 to −1 were calculated, in a supercell of 96 atoms whose images lie 10.7 Å apart. There, at one mean-value k-point, away from Γ, VASP relaxed eleven defect structures with PBEsol, and then, with r²SCAN, the best at each charge that the defect held. A relaxation stops, often at its first step in the second functional, once it is predicted to gain under 4 meV more in the first or 8 meV in the second, and that gain is counted. One that runs out of steps may have up to 50 meV left. The size correction (after Kumagai and Oba) uses a static permittivity of 5.3 to 5.5 by axis.", "Only the nearest neighbours are listed, so longer bonds may be left out.", "The remaining notes are on the crystal's structure and ground state.", "The gap of a halide in r²SCAN is typically 25 to 35% too narrow, by our tests."], "caution": "Some of these results are doubtful; see the notes after them.", "structure": {"cell": {"a": 4.582, "b": 5.554, "c": 5.045}, "sites": [["Mg", "4c", 0, 0.1565, 0.25], ["F", "8d", 0.2297, 0.1151, 0.5822]], "relaxed_in": "r²SCAN", "starting_structure": "a calculated one from the Materials Cloud three-dimensional crystals database, as copied in the data set Massive Atomic Diversity"}, "values": {"host_band_gap_eV": 9.66, "stable_charges": [1, -1], "transition_levels": [{"charges": "+1/-1", "above_valence_band_eV": 7.12, "below_conduction_band_eV": 2.54}]}, "ground_state": {"method": "r²SCAN", "program": "our DFT code", "energy_above_hull_meV_per_atom": 7, "magnetic_order": "none"}, "notes_on_the_results": {"notes": ["VASP then ran HSE06 on three of the defect's structures and on the perfect cell, with the atoms held. Those are the states that were stable in r²SCAN or might become so, and the hybrid hasn't tested any other charge. The valence-band top is the perfect cell's highest level, moved by r²SCAN's step from its k-point to the true top, and the gap of 9.7 eV is HSE06's by our DFT code.", "As the Fermi level rises through the gap, the defect's charge goes from +1 to −1. (+1/−1) lies 7.12 eV above the valence-band top and 2.54 eV below the conduction-band bottom. It takes more than one electron at once (negative U), and there the charge 0 lies 0.25 eV higher.", "Counting from the valence-band top, the study from r²SCAN's energies, in the same gap, has (+1/−1) at 7.02 eV.", "At a charge of +1, it has 2 F at 1.15 to 1.17 Å. At a charge of −1, it has 4 Mg at 2.06 to 2.35 Å and 4 F at 2.15 to 2.47 Å, and 2 F atoms have moved 0.6 to 0.7 Å away from it.", "HSE06 often makes so wide a gap too narrow, by a few tenths of an eV or, in the widest, by over 2 eV, so levels may lie further from one edge or both than is given, and one just inside the true gap may be missed.", "The remaining notes are on the crystal's structure and ground state.", "The crystal lies 7 meV per atom above another structure of this formula, one from the Materials Project in space group P4_2/mnm."]}, "run_times": {"this_property": ["Our DFT code, r²SCAN single point (12 atoms, 72 k-points): 3 s on 4 vCPUs (AMD EPYC 9R05).", "Our DFT code, HSE06 single point with band energies (12 atoms, 54 k-points, bands at 1 k-point): 17 s on 16 vCPUs (AMD EPYC).", "Our DFT code, r²SCAN single point with band energies (12 atoms, 192 k-points, bands at 4 k-points): 9 s on 4 vCPUs (AMD EPYC).", "Our DFT code, r²SCAN DFPT Γ-point phonons, permittivity and Born charges with their ground state (12 atoms, 72 k-points, further k-points of its own for the field's response): 13 s on 16 vCPUs (AMD EPYC).", "pydefect, finite-size charge corrections, 13 runs: 2 to 3 s each on 4 vCPUs (AMD EPYC), summing to 34 s.", "Its runs, timed or not, include those on the perfect crystal, and the semilocal search for the defect's structures."]}}